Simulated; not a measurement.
{"formula": "BiAuS2", "space_group": "R-3m", "property": "Mössbauer parameters", "of": {"nucleus": "197Au"}, "method": {"name": "r²SCAN+rVV10", "program": "dft", "known_error": "Those of linear gold(I) were 11 to 38% too small, and those of square-planar gold(III) up to 1.9 mm/s off, most of all where the measured one is near zero."}, "notes": ["Spin–orbit coupling is left out, which can move the gradients at and beside Bi and Au. In our tests it moved some heavy elements' by next to nothing, and Bi's in Bi₂Se₃ by over half.", "The remaining notes are on the crystal's structure and ground state.", "Without spin–orbit coupling, the gap in r²SCAN+rVV10 of a compound of Pb, Bi or Po can be far wider than the real one, as it is in PbTe and Bi₂Te₃.", "With spin–orbit coupling a gap in r²SCAN+rVV10 is usually too narrow, so it needn't be nearer the real one than the gap without."], "caution": "The crystal's structure or ground state is in some doubt; see the notes after the results.", "values": {"sites": {"Au": {"isomer_shift_mm_per_s": null, "quadrupole_splitting_mm_per_s": -5.12, "Vzz_1e21_V_per_m2": -48.3, "asymmetry": 0, "Vzz_axis": "along c (towards a neighbouring S)"}}}, "structure": {"cell": {"a": 4.165, "c": 22.36}, "sites": [["Bi", "3a", 0, 0, 0], ["Au", "3b", 0, 0, 0.5], ["S", "6c", 0, 0, 0.3987]], "relaxed_in": "r²SCAN+rVV10", "starting_structure": "a calculated one from the Alexandria database"}, "ground_state": {"method": "r²SCAN+rVV10", "program": "dft", "energy_above_hull_meV_per_atom": 91, "magnetic_order": "none"}, "notes_on_the_results": {"notes": ["The parameters are for atoms at rest. Velocities are for the γ ray of 77.3 keV. The splitting has the sign of eQVzz, for the ground level's tabulated quadrupole moment Q of +547 mb (Stone, IAEA, INDC(NDS)-0833, 2021).", "At Au the isomer shift comes out as +1.98 mm/s.", "By Löwdin's projections in the DFT code, Au's d orbitals hold 9.67 electrons, and dxy + dx²−y² − (dxz + dyz)/2 − dz² is +0.27, with z along the axis of Vzz. These counts move charge from anions to cations, so they compare only between sites with like neighbours, and to about 0.03 electron. A positive imbalance makes Vzz more positive, but uneven p orbitals, which aren't counted, often outweigh it.", "The isomer shift is against a source in Pt, from the density at the nucleus by a straight line that is fitted to the measured shifts of 12 sites. It misses those by nearly a fifth of their range, so the shift isn't given as a value.", "The remaining notes are on the crystal's structure and ground state.", "Another structure of this formula, one built by analogy with a form of AgBiS₂, in space group P3_221, lies 36 meV per atom below the crystal."]}, "run_times": {"this_property": ["r²SCAN+rVV10 single point with electric field gradients (4 atoms, 392 k-points): 4 s on 4 vCPUs (AMD EPYC).", "r²SCAN+rVV10 single point (4 atoms, 392 k-points): 9 s on 4 vCPUs (AMD EPYC).", "Together these used 52 vCPU-seconds."]}}